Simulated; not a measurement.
{"formula": "LaTa2N4", "space_group": "Cmcm", "property": "plasma frequency and Fermi velocity", "method": {"name": "r²SCAN", "program": "The DFT code and BoltzTraP2 26.3.1", "known_error": "In our tests on 28 metals, its plasma frequencies missed the measured ones by 13% in the median and were mostly too high, most of all in the magnets Fe and FeSn, at 1.7 and 2.6 times the measured."}, "notes": ["BoltzTraP2 interpolated the bands from 1454 irreducible k-points. The sums over the Fermi surface are at 300 K, without spin–orbit coupling. The plasma frequency is Drude's, unscreened. All electrons are taken to have one mean free path λ, which isn't calculated. Correlations that make electrons heavier are left out."], "structure": {"cell": {"a": 3.192, "b": 10.326, "c": 10.561}, "sites": [["La", "4c", 0, 0.1163, 0.25], ["Ta", "8f", 0, 0.3707, 0.0651], ["N", "4a", 0, 0, 0], ["N", "4c", 0, 0.4264, 0.25], ["N", "8f", 0, 0.2632, 0.6053]], "relaxed_in": "r²SCAN", "starting_structure": "a calculated one from the Alexandria database"}, "values": {"plasma_frequency_eV": 2.88, "rms_fermi_velocity_1e5_m_per_s": 4.55, "resistivity_times_mean_free_path_1e-16_ohm_m2": 30.0, "lowest_plasma_frequency_eV": 1.35, "highest_plasma_frequency_eV": 4.37, "resistivity_times_mean_free_path_along_best_axis_1e-16_ohm_m2": 14.8, "resistivity_times_mean_free_path_along_worst_axis_1e-16_ohm_m2": 131}, "ground_state": {"method": "r²SCAN", "program": "dft", "energy_above_hull_meV_per_atom": 4, "magnetic_order": "none"}, "notes_on_the_results": {"notes": ["The plasma frequency is 4.37 eV along a, 1.98 along c and 1.35 along b, with a root mean square of 2.88. On their own k-mesh, these sums have 0.19 states per eV and atom at the Fermi level.", "The resistivity times λ is 14.8 × 10⁻¹⁶ Ω m² along a, 40.2 along c and 131 along b, with a harmonic mean of 30.0."]}, "run_times": {"this_property": ["r²SCAN single point with band energies, 7 runs (14 atoms, 288 k-points): from 13 s (bands at 96 k-points) to 45 s (bands at 1,454 k-points) on 16 vCPUs (AMD EPYC), summing to 2.8 min.", "BoltzTraP2, band interpolation and Boltzmann transport, 4 runs (14 atoms, 3 bands): from 4 s (220 irreducible k-points) to 18 s (1,454 irreducible k-points) on 4 vCPUs (AMD EPYC), summing to 33 s.", "Together these used 47 vCPU-minutes."]}}